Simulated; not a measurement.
{"material": "amorphous In₅₀Zn₅₀ oxide", "nominal_atomic_percent": {"In": 22.22, "O": 55.56, "Zn": 22.22}, "how_its_cells_were_made": "The learned potential PET-MAD-S 1.6 cooled 6 melts of about 99 atoms (starting temperature 2900 to 3400 K) at 63 to 75 K/ps, with its pressure corrected to DFT's, to 45% of their starting temperature, and then to 300 K in a few ps. VASP, in r²SCAN+rVV10 without spin, then relaxed each glass's atoms and volume at 0 K. Springs kept the hot anions from pairing. So fast a quench leaves more disorder than a real glass has, and the composition may really crystallise or unmix.", "cell": "Number 4 of 6. One cell's values scatter about the glass's.", "atoms_in_the_cell": {"In": 22, "O": 55, "Zn": 22}, "structure": {"method": "A learned potential's quench, last relaxed in r²SCAN+rVV10 by our DFT code.", "cubic_cell_side_angstrom": 10.828, "positions_angstrom": {"In": [[6.4, 6.59, 6.72], [4.27, 3.85, 6.38], [1.69, 3.56, 9.0], [0.98, 8.66, 6.47], [6.41, 9.31, 4.3], [4.19, 9.01, 6.7], [10.1, 0.88, 1.36], [5.19, 6.06, 3.75], [7.16, 1.77, 2.28], [7.92, 9.17, 1.23], [2.29, 9.57, 1.07], [8.59, 5.77, 2.2], [9.8, 5.39, 7.18], [10.33, 3.84, 3.94], [9.97, 2.13, 6.91], [9.39, 3.38, 10.24], [4.6, 1.11, 4.83], [7.47, 3.54, 5.17], [9.39, 10.61, 4.72], [5.82, 9.17, 9.57], [3.75, 6.14, 8.73], [4.43, 1.43, 8.72]], "O": [[0.01, 3.86, 5.97], [10.15, 4.8, 1.06], [6.68, 5.48, 5.04], [5.56, 2.91, 5.0], [8.17, 8.87, 5.38], [8.6, 0.02, 2.76], [0.18, 2.32, 2.72], [9.85, 7.25, 10.07], [5.6, 10.46, 5.94], [5.2, 7.77, 5.19], [9.02, 7.83, 2.43], [3.59, 5.06, 4.84], [6.05, 8.66, 2.35], [1.3, 7.78, 1.58], [6.54, 5.7, 2.01], [0.73, 10.45, 2.27], [1.29, 10.01, 10.03], [2.11, 5.42, 10.16], [2.52, 9.98, 5.91], [4.87, 5.69, 10.48], [2.77, 3.63, 1.73], [2.59, 7.83, 7.79], [8.31, 3.22, 3.33], [2.75, 1.88, 4.32], [3.39, 2.66, 9.91], [1.25, 5.02, 3.71], [3.77, 1.85, 6.8], [9.36, 1.61, 8.85], [8.42, 1.96, 0.61], [7.4, 9.99, 8.38], [5.45, 4.92, 7.72], [8.26, 6.85, 7.65], [1.11, 1.83, 7.88], [4.25, 10.23, 8.55], [5.26, 7.69, 8.07], [6.97, 7.78, 10.68], [0.18, 0.95, 5.34], [10.75, 8.91, 4.58], [9.37, 10.19, 0.03], [10.59, 4.54, 8.92], [5.63, 2.79, 1.31], [9.24, 5.63, 4.17], [7.67, 4.64, 10.0], [10.38, 9.47, 7.74], [3.97, 8.62, 10.82], [2.62, 4.74, 7.45], [3.83, 6.48, 2.26], [0.44, 2.29, 10.72], [3.47, 0.35, 1.56], [6.51, 10.59, 0.25], [5.87, 0.41, 3.32], [6.43, 1.85, 8.51], [0.28, 6.69, 6.2], [8.28, 1.28, 5.82], [8.32, 3.86, 7.05]], "Zn": [[1.98, 1.03, 6.32], [6.99, 0.57, 7.08], [6.88, 3.74, 8.42], [8.59, 8.83, 7.41], [7.92, 0.62, 9.83], [1.94, 6.44, 2.7], [9.5, 7.41, 4.7], [8.09, 6.57, 9.69], [10.4, 9.0, 9.68], [0.35, 0.77, 9.34], [0.33, 6.03, 10.5], [0.9, 3.52, 1.34], [5.31, 7.23, 0.96], [2.78, 9.1, 9.23], [3.42, 5.15, 0.77], [2.81, 3.71, 3.65], [1.29, 0.91, 3.61], [10.75, 8.67, 2.6], [5.15, 10.32, 1.64], [6.17, 4.41, 0.48], [3.83, 2.15, 0.96], [1.63, 5.3, 5.75]]}}, "density": {"method": "The volume that VASP's r²SCAN+rVV10 gave after the learned potential's quench.", "known_error": "It was 4% from the measured density (root mean square) in 45 oxide glasses and dense films.", "g_per_cm3": 6.34}, "thermal_conductivity": {"method": "Calculated by the harmonic theory of Allen and Feldman, in r²SCAN+rVV10 without spin, by our plane-wave PAW DFT code. That relaxed the cell's atoms again at its volume, to 0.003 eV/Å, and found its force constants by perturbation theory, at 500 eV and Γ. They were interpolated to 4×4×4 wavevectors, with the long-ranged forces of the Born charges. A mode's diffusivity sums its couplings to the others by the heat flux, and we gave that sum's delta function a Gaussian's standard deviation of 0.95 meV, which is four spacings of the lower half of the modes. The modes have Bose–Einstein statistics, and the structure is frozen at every temperature. Anharmonicity, the long free paths of sound waves, any electrons' heat and a film's interfaces are left out.", "known_error": "It usually reads low, and it failed its check on films. For about 55 bulk oxide glasses at room temperature, it gave a median 0.8 of the measured value, and 0.65 to 1.1 for eight in ten. About a quarter of those were measured as diffusivities, which we multiplied by our own heat capacities. For 19 oxide and nitride films the median was 0.8 too, but that range was 0.5 to 1.6, and it predicted the changes between one laboratory's films no better than assuming none. In–Zn and In–Ga–Zn oxides read 0.45 to 0.75, and no oxide of Hf or Zr could be checked. Other temperatures are nearly unchecked, and the cold values can be much lower still, as Si₃N₄'s was at 100 K.", "at_300_k_w_per_m_k": 0.804, "along_x_y_and_z_at_300_k_w_per_m_k": [0.855, 0.802, 0.756], "by_temperature_w_per_m_k": {"100 K": 0.478, "150 K": 0.613, "200 K": 0.703, "250 K": 0.763, "300 K": 0.804, "400 K": 0.853, "500 K": 0.879, "600 K": 0.894}}, "dielectric_response": {"method": "Perturbation theory in r²SCAN+rVV10 by our DFT code, on a shifted 2×2×2 mesh, with the ions' part from the harmonic modes at Γ. One soft mode can dominate that part in a cell.", "known_error": "These weren't themselves checked against measurements. In 356 oxide cells both constants were a median 2% above those of a method in VASP, whose static constant erred by about 25% against measured oxides. That one was 1.6 to 1.8 times too high for five of nine films with much La or Zr, and only 0.4 to 0.6 of the four highest measured constants, those of Nb₂O₅, SrTa₂O₆, LaLuO₃ and a bismuth borate.", "electronic_dielectric_constant": 4.51, "static_dielectric_constant": 14.8, "mean_born_charges_e": {"In": 3.19, "O": -2.13, "Zn": 2.13}}, "run_times": ["r²SCAN+rVV10 relaxation, perturbation theory with a field and Allen–Feldman sums in our DFT code (99 atoms): 595 s on 16 vCPUs (AMD EPYC)."]}